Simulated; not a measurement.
{"formula": "SrCrP2O7", "space_group": "P2_1/c", "property": "orbital make-up of the electronic states", "method": {"name": "r²SCAN+U (U = 1 eV on Cr), with Löwdin's projections of the states", "program": "our DFT code", "known_error": "In our tests on eleven compounds of Cr to Ni, VASP's U, which acts on other orbitals than our DFT code's, gave the d states 1 to 9 points more of the valence edge, in one made the lowest empty state another band's, and moved the d states' centre up by up to 0.4 eV and the anion's p down by up to 0.6 in the five where those were compared, while another choice of orbitals often changes a share by 10 to 60% of itself."}, "notes": ["Our DFT code projects the states on free atoms' orbitals, made orthogonal by Löwdin's method, and our own script averages over energy, so counts and shares are approximate.", "A shell's centre is the mean energy of the middle 80% of its filled states, over all its element's atoms, and its marks are the means around their 10% and 90% points. Its count includes its share of the bonds, so a formally empty shell has one too.", "What a shell has below the lowest energy that is counted, as in the 2s bands of N, O and F, is left out, so its count can be short.", "Energies are from the valence-band top, and states are counted down to −12 eV. A shell may have gaps between its marks, so its centre is a mean and needn't be a level. Weight in a distant band can pull a mark far out, and the centre too.", "The U lowers the filled states of the shell that it acts on and raises the empty ones, so these figures depend on its size.", "The shares of the highest filled and the lowest empty state are means over any states that are degenerate with them. Those within 0.3 eV can differ, since a flatter band nearby can outweigh that state.", "The rest of the states lies in shells that aren't named, such as most elements' outer s, or in no orbital, as between the atoms. Most metals' empty p shells aren't projected on, so their neighbours' counts and shares take in part of that weight.", "The empty d shell of Sr is projected on for the shares, and not for the counts.", "The d shell of Sr is wide enough to take in part of the neighbours' states, so its weight in the filled states can be too high.", "The remaining notes are on the crystal's structure and ground state.", "In our tests on oxides, the gap in r²SCAN with a U missed measured ones by 0.5 eV on average, and was about as often too wide as too narrow.", "r²SCAN+U can choose the wrong magnetic order, or give one to a crystal that really has none."], "caution": "The crystal's structure or ground state is in some doubt; see the notes after the results.", "values": {"filled_shells": {"Cr 3d": {"electrons_per_atom": 4.4, "centre_eV": -1.42, "lower_mark_eV": -5.6, "upper_mark_eV": -0.1}, "P 3p": {"electrons_per_atom": 1.0, "centre_eV": -7.29, "lower_mark_eV": -8.6, "upper_mark_eV": -4.7}, "O 2p": {"electrons_per_atom": 4.9, "centre_eV": -5.09, "lower_mark_eV": -8.1, "upper_mark_eV": -3.1}}, "shares_within_0.3_eV_of_the_valence_band_top_percent": {"Cr 3d": 78, "O 2p": 14, "P 3p": 1, "the rest": 7}, "shares_within_0.3_eV_of_the_conduction_band_bottom_percent": {"Cr 3d": 75, "O 2p": 13, "P 3p": 2, "Sr 4d": 1, "the rest": 9}, "shares_of_the_highest_filled_state_percent": {"Cr 3d": 77, "O 2p": 15, "P 3p": 1, "the rest": 7}, "shares_of_the_lowest_empty_state_percent": {"Cr 3d": 75, "O 2p": 11, "P 3p": 2, "Sr 4d": 1, "the rest": 10}}, "structure": {"cell": {"a": 5.441, "b": 8.302, "c": 13.639, "beta": 113.18}, "sites": [["Sr", "4e", 0.0081, 0.1574, 0.2215], ["Cr", "4e", 0.3206, 0.6448, 0.6108], ["P", "4e", 0.3285, 0.1973, 0.0141], ["P", "4e", 0.4072, 0.0389, 0.6612], ["O", "4e", 0.1244, 0.1815, 0.9013], ["O", "4e", 0.1842, 0.0616, 0.6995], ["O", "4e", 0.2577, 0.099, 0.0948], ["O", "4e", 0.3149, 0.1165, 0.5448], ["O", "4e", 0.3337, 0.6237, 0.7663], ["O", "4e", 0.3822, 0.6645, 0.472], ["O", "4e", 0.4748, 0.6351, 0.1498]], "relaxed_in": "r²SCAN+U (U = 1 eV on Cr)", "starting_structure": "a measured one from the Crystallography Open Database"}, "ground_state": {"method": "r²SCAN+U", "program": "our DFT code", "energy_above_hull_meV_per_atom": 0, "magnetic_order": "antiferromagnetic"}, "notes_on_the_results": {"notes": ["The remaining notes are on the crystal's structure and ground state.", "The electrons with a U may settle in several states, and this is the lowest that a search found in this cell."]}, "run_times": {"this_property": ["Our DFT code, r²SCAN+U single point with density of states, 2 runs (88 atoms, 3×3×3 k-mesh, 210-point k-mesh for the density of states, spin-polarised): 9.2 to 18 min each on 16 vCPUs (AMD EPYC).", "Of these, the runs added for the analysis of the shells (methods run: r²SCAN+U) used 4.8 vCPU-hours.", "Of these, the runs added for the analysis of the band edges (methods run: r²SCAN+U) used 2.4 vCPU-hours.", "A calculation may also rest on runs that weren't added for it."]}}